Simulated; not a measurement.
{"formula": "CsSH", "space_group": "I4/m", "property": "spin–orbit splittings at the band edges", "method": {"name": "r²SCAN with spin–orbit coupling", "program": "our DFT code", "known_error": "In our tests on 11 semiconductors with no atom heavier than tellurium, r²SCAN's split-off energies were typically 5% under the measured ones (in Carrier and Wei, arXiv:cond-mat/0403409), while its gaps are usually too narrow, and its spin splittings have had only one test against measurement (Sakano et al., arXiv:1205.3005)."}, "notes": ["The bands, and so the gap, were made self-consistent with spin–orbit coupling, with no atom moved.", "The crystal has an inversion, which with time reversal keeps every level twofold, so no band's spins are split.", "The remaining notes are on the crystal's structure and ground state.", "The gap in r²SCAN+rVV10 is typically 20 to 30% too narrow, by our tests."], "caution": "The crystal's structure or ground state is in some doubt; see the notes after the results.", "structure": {"cell": {"a": 8.164, "c": 9.072}, "sites": [["Cs", "4d", 0, 0.5, 0.25], ["Cs", "4e", 0, 0, 0.2317], ["H", "8h", 0.2592, 0.418, 0], ["S", "8h", 0.2519, 0.7415, 0]], "relaxed_in": "r²SCAN+rVV10", "starting_structure": "a calculated one from the Materials Project"}, "values": {"r²SCAN_gap_without_the_coupling_eV": 3.85, "r²SCAN_gap_with_the_coupling_eV": 3.85, "valence_top_at": "Γ", "conduction_bottom_at": "Γ", "valence_spin_splitting_meV": 0, "valence_spin_splitting_coefficient_α_eV_Å": 0, "conduction_spin_splitting_meV": 0, "conduction_spin_splitting_coefficient_α_eV_Å": 0}, "ground_state": {"method": "r²SCAN+rVV10", "program": "our DFT code", "energy_above_hull_meV_per_atom": 0, "magnetic_order": "none"}, "notes_on_the_results": {"notes": ["Without the coupling, neither edge is a threefold level that lies clear of the other bands, so no split-off energy is given.", "The remaining notes are on the crystal's structure and ground state.", "Only estimates put some other structures of this formula higher, so one may still be lower. They rest partly on a stored DFT result in VASP's r²SCAN, shifted by a fit to the scale of our DFT code's r²SCAN+rVV10, and partly on a structure that a learned potential relaxed, and DFT didn't."]}, "run_times": {"this_property": ["Our DFT code, r²SCAN single point, 2 runs (12 atoms): 5 s (3×3×3 k-mesh) and 11 s (5×5×5 k-mesh) on 4 vCPUs (AMD EPYC).", "Our DFT code, r²SCAN single point with band energies, 2 runs (12 atoms, 3×3×3 k-mesh): 5 s (bands at 3 k-points) and 9 s (bands at 44 k-points) on 4 vCPUs (AMD EPYC).", "Our DFT code, r²SCAN+SOC single point with band energies (12 atoms, 3×3×3 k-mesh, with a search for the band edges over many further k-points): 8 s on 16 vCPUs (AMD EPYC).", "Together these used 4.1 vCPU-minutes."]}}